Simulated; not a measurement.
{"formula": "CaY2GeC", "space_group": "P4/mmm", "property": "orbital make-up of the electronic states", "method": {"name": "r²SCAN, with Löwdin's projections of the states", "program": "our DFT code", "known_error": "In our tests on 61 crystals, our DFT code and VASP agreed within 0.05 eV on a centre and 1 point on a share nine times in ten, but another choice of orbitals often changes a share by 10 to 60% of itself, and typically moves a centre by 0.1 eV, or by 0.3 for an early metal's d and 0.7 for a metal's p."}, "notes": ["Our DFT code projects the states on free atoms' orbitals, made orthogonal by Löwdin's method, and our own script averages over energy, so counts and shares are approximate.", "A shell's centre is the mean energy of the middle 80% of its filled states, over all its element's atoms, and its marks are the means around their 10% and 90% points. Its count includes its share of the bonds, so a formally empty shell has one too.", "Energies are from the Fermi level, and states are counted down to −17 eV. A shell may have gaps between its marks, so its centre is a mean and needn't be a level. Weight in a distant band can pull a mark far out, and the centre too.", "Densities of states are of both spins, and are converged to about 5%, except beside narrow peaks and in dips. Those at the Fermi level are averaged over about 0.1 eV, so beside a steep edge they take in its tail.", "The rest of the states lies in shells that aren't named, such as most elements' outer s, or in no orbital, as between the atoms. Most metals' empty p shells aren't projected on, so their neighbours' counts and shares take in part of that weight.", "The empty d shell of Ca is projected on for the shares, and not for the counts.", "The d shells of Ca and Y are wide enough to take in part of the neighbours' states, so their weight in the filled states and at the Fermi level can be too high."], "values": {"filled_shells": {"Y 4d": {"electrons_per_atom": 1.9, "centre_eV": null, "lower_mark_eV": null, "upper_mark_eV": -0.8}, "Ge 4s": {"electrons_per_atom": 1.5, "centre_eV": -7.81, "lower_mark_eV": -8.0, "upper_mark_eV": -7.2}, "Ge 4p": {"electrons_per_atom": 3.6, "centre_eV": -1.63, "lower_mark_eV": -2.9, "upper_mark_eV": -1.0}, "C 2p": {"electrons_per_atom": 3.6, "centre_eV": -1.7, "lower_mark_eV": -3.0, "upper_mark_eV": -0.8}}, "states_at_the_fermi_level_per_eV_per_atom": 0.074, "mean_states_per_eV_per_atom_in_ranges_from_the_fermi_level": {"−1.5 to 0 eV": 0.77, "−0.3 to 0 eV": 0.081, "0 to 0.3 eV": 0.086, "0 to 1.5 eV": 0.31}, "shares_at_the_fermi_level_percent": {"Y 4d": 57, "C 2p": 19, "Ca 3d": 10, "Ge 4p": 9, "Ge 4s": 1, "the rest": 5}, "states_at_the_fermi_level_per_eV_per_atom_of_its_element": {"Ca 3d": 0.036, "Y 4d": 0.1, "Ge 4s": 0.003, "Ge 4p": 0.032, "C 2p": 0.071}}, "structure": {"cell": {"a": 4.836, "c": 4.834}, "sites": [["Ca", "1a", 0, 0, 0], ["Y", "2e", 0, 0.5, 0.5], ["Ge", "1c", 0.5, 0.5, 0], ["C", "1b", 0, 0, 0.5]], "relaxed_in": "r²SCAN", "starting_structure": "a calculated one from the Alexandria database"}, "ground_state": {"method": "r²SCAN", "program": "our DFT code", "energy_above_hull_meV_per_atom": 86, "magnetic_order": "none"}, "notes_on_the_results": {"notes": ["Part of Y 4d lies far down, among the s bands, which pull its lower mark down to −7.4 eV, and can pull its centre too, which comes out at −2.18 eV, so neither is given as a value.", "Within 1.5 eV of the Fermi level the density of states, per eV and atom and averaged over about 0.1 eV, is highest (1.73) at −1.25 eV. It stays above half of that from −1.78 to −0.88 eV, which reaches beyond those 1.5 eV. Within 1.5 eV of the Fermi level it is lowest (0.069) at −0.05 eV."]}, "run_times": {"this_property": ["Our DFT code, r²SCAN single point with density of states, 2 runs (5 atoms, 8×8×8 k-mesh, 14×14×14 k-mesh for the density of states): 26 to 27 s each on 4 vCPUs (AMD EPYC).", "Of these, the runs added for the analysis of the shells (methods run: r²SCAN) used 1.7 vCPU-minutes.", "Of these, the runs added for the analysis of the Fermi level (methods run: r²SCAN) used 1.8 vCPU-minutes.", "A calculation may also rest on runs that weren't added for it."]}}